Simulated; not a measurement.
{"formula": "C11H11NO5Zn", "space_group": "P2_1", "property": "Bader charges", "method": {"name": "r²SCAN+rVV10, with Bader's analysis of the density", "program": "our DFT code", "known_error": "In our tests on over 100 crystals, our DFT code's and VASP's mean charges of an element differed by 0.01 e in the median, and by about 0.3 e at most, in perchlorates, where our DFT code's match a calculation with all the electrons."}, "notes": ["Sites are numbered by element in the order of the structure's list, and are given only where an element's atoms differ by 0.05 e or more.", "A Bader charge is not an oxidation state: in a salt it's usually smaller, and in an alloy it also counts how the atoms share the space.", "Our own script averages the atoms' charges, and gives any maximum of the density on a bond between two like atoms of a non-metal or metalloid to those atoms.", "The remaining notes are on the crystal's structure and ground state.", "The gap in r²SCAN+rVV10 is typically 20 to 30% too narrow, by our tests."], "structure": {"cell": {"a": 8.218, "b": 6.269, "c": 11.155, "beta": 103.94}, "sites": [["N", "2a", 0.2625, 0.0006, 0.1694], ["H", "2a", 0.0434, 0.535, 0.4658], ["H", "2a", 0.1311, 0.4954, 0.2683], ["H", "2a", 0.2636, 0.0782, 0.9856], ["H", "2a", 0.3031, 0.3285, 0.1503], ["H", "2a", 0.3192, 0.8804, 0.2267], ["H", "2a", 0.3853, 0.043, 0.6292], ["H", "2a", 0.4849, 0.1864, 0.2265], ["H", "2a", 0.4125, 0.1609, 0.8173], ["H", "2a", 0.4576, 0.7844, 0.9622], ["H", "2a", 0.4803, 0.0092, 0.4367], ["H", "2a", 0.4475, 0.4538, 0.9143], ["Zn", "2a", 0.0147, 0.9687, 0.1708], ["C", "2a", 0.1386, 0.421, 0.4574], ["C", "2a", 0.1418, 0.7822, 0.9883], ["C", "2a", 0.1423, 0.3088, 0.672], ["C", "2a", 0.1893, 0.3992, 0.3482], ["C", "2a", 0.2073, 0.2917, 0.5588], ["C", "2a", 0.2816, 0.9382, 0.0458], ["C", "2a", 0.311, 0.2489, 0.3393], ["C", "2a", 0.3495, 0.2025, 0.2171], ["C", "2a", 0.3318, 0.1444, 0.551], ["C", "2a", 0.3841, 0.1249, 0.4423], ["C", "2a", 0.452, 0.8375, 0.0543], ["O", "2a", 0.0176, 0.7596, 0.0354], ["O", "2a", 0.0111, 0.4232, 0.6635], ["O", "2a", 0.1575, 0.6821, 0.8939], ["O", "2a", 0.2113, 0.2137, 0.7698], ["O", "2a", 0.4678, 0.6655, 0.1389]], "relaxed_in": "r²SCAN+rVV10", "starting_structure": "a measured one from the Crystallography Open Database"}, "values": {"mean_charges_e": {"N": -1.11, "H": 0.15, "Zn": 1.33, "C": 0.4, "O": -1.24}, "charges_of_unlike_sites_e": {"H1": 0.09, "H2": 0.06, "H3": 0.11, "H4": 0.08, "H5": 0.41, "H6": 0.07, "H7": 0.03, "H8": 0.64, "H9": 0.04, "H10": 0.06, "H11": 0.04, "C1": -0.02, "C2": 1.71, "C3": 1.68, "C4": -0.03, "C5": -0.03, "C6": 0.31, "C7": -0.03, "C8": 0.31, "C9": -0.03, "C10": -0.04, "C11": 0.53, "O1": -1.26, "O2": -1.24, "O3": -1.25, "O4": -1.27, "O5": -1.2}, "mean_basin_volumes_Å3": {"N": 10.2, "H": 5.7, "Zn": 11.0, "C": 8.9, "O": 16.8}}, "ground_state": {"method": "r²SCAN+rVV10", "program": "our DFT code", "energy_above_hull_meV_per_atom": 170, "magnetic_order": "none"}, "notes_on_the_results": {"notes": ["The basins leave out 5% of the cell, where the density is under 0.001 electrons per bohr³.", "The remaining notes are on the crystal's structure and ground state.", "Its volume ends 6% smaller than in the measured structure from which it began. The calculation leaves out thermal and zero-point expansion."]}, "run_times": {"this_property": ["Our DFT code, r²SCAN+rVV10 single point with Bader charges (58 atoms, 72 k-points): 39 s on 16 vCPUs (AMD EPYC)."]}}